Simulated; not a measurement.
{"formula": "EuMg2Al2N4", "space_group": "Cm", "property": "Bader charges", "method": {"name": "r²SCAN, with Bader's analysis of the density", "program": "our DFT code", "known_error": "In our tests on over 100 crystals, our DFT code's and VASP's mean charges of an element differed by 0.01 e in the median, and by about 0.3 e at most, in perchlorates, where our DFT code's match a calculation with all the electrons."}, "notes": ["Sites are numbered by element in the order of the structure's list, and are given only where an element's atoms differ by 0.05 e or more.", "A Bader charge is not an oxidation state: in a salt it's usually smaller, and in an alloy it also counts how the atoms share the space.", "Our own script averages the atoms' charges, and gives any maximum of the density on a bond between two like atoms of a non-metal or metalloid to those atoms.", "The remaining notes are on the crystal's structure and ground state.", "r²SCAN can make the volume of a compound of divalent Eu 5% too small.", "r²SCAN puts europium's filled 4f states too high, so the real gap may be much wider than r²SCAN's.", "r²SCAN can choose the wrong magnetic order, or give one to a crystal that really has none."], "values": {"mean_charges_e": {"Eu": 1.41, "Mg": 1.68, "Al": 2.46, "N": -2.42}, "charges_of_unlike_sites_e": {"N1": -2.37, "N2": -2.42, "N3": -2.42, "N4": -2.46}, "mean_basin_volumes_Å3": {"Eu": 17.8, "Mg": 5.1, "Al": 4.0, "N": 18.6}}, "structure": {"cell": {"a": 11.52, "b": 3.295, "c": 8.158, "beta": 134.64}, "sites": [["Eu", "2a", 0, 0, 0], ["Mg", "2a", 0.1837, 0, 0.5539], ["Mg", "2a", 0.6496, 0, 0.8336], ["Al", "2a", 0.384, 0, 0.1923], ["Al", "2a", 0.8211, 0, 0.4621], ["N", "2a", 0.2724, 0, 0.8762], ["N", "2a", 0.4069, 0, 0.6359], ["N", "2a", 0.6046, 0, 0.348], ["N", "2a", 0.8103, 0, 0.2201]], "relaxed_in": "r²SCAN", "starting_structure": "a calculated one, made by putting other elements into a structure from the Materials Project or the Crystallography Open Database and relaxing it with the learned potential PET-OMat"}, "ground_state": {"method": "r²SCAN", "program": "our DFT code", "energy_above_hull_meV_per_atom": 10, "magnetic_order": "ferromagnetic"}, "run_times": {"this_property": ["Our DFT code, r²SCAN single point with Bader charges (9 atoms, 900 k-points, spin-polarised): 62 s on 16 vCPUs (Intel Xeon)."]}}